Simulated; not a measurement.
{"formula": "La2W3O12", "space_group": "C2/c", "property": "refractive index and optical absorption", "method": {"name": "r²SCAN by independent particles, moved to HSE06's gap, without excitons, local fields, phonons or spin–orbit coupling", "program": "dft", "known_error": "In our tests on 54 crystals with direct gaps over 1.2 eV, it missed the refractive index measured below the gap by 3% on average, while Abbe numbers were about a quarter too high, and absorption near the edge was often only half the measured."}, "notes": ["If p, d or f levels of W form a band edge, spin–orbit coupling mixes them, which can brighten a weak or forbidden transition, though not one that parity forbids, and can shrink the spread between polarisations. r²SCAN misplaces the f levels of La, so the transitions from or to them are unreliable.", "The onsets share the error of HSE06's gap. In our tests on 35 oxides of early transition metals to which it gave over 4 eV, HSE06's gap was always wider than the measured one, mostly an edge of absorption, by 1.0 eV on average.", "The remaining notes are on the crystal's structure and ground state.", "In a wide-gap oxide of Ti, V, Nb, Ta, Mo or W, the gap in r²SCAN is typically 0 to 15% below the measured edge of absorption, by our tests."], "values": {"refractive_index_at_long_wavelengths": 1.98, "electronic_permittivity": 3.92, "refractive_index_at_589_nm": 2.02, "refractive_index_at_589_nm_by_polarisation": {"along b": 1.99, "nearly perpendicular to the bc plane": 2.02, "at 9° from c": 2.05}, "birefringence_at_long_wavelengths": 0.052, "birefringence_at_589_nm": 0.056, "abbe_number": 34, "onset_of_direct_absorption_at_1_per_μm_eV": 5.53, "onset_above_band_gap_eV": 0.18, "onset_of_direct_absorption_at_10_per_μm_eV": 5.64, "direct_absorption_at_589_nm_per_μm": 0, "efficiency_of_an_ideal_solar_cell_0.5_μm_thick_by_direct_absorption_percent": 0.0}, "structure": {"cell": {"a": 7.902, "b": 11.846, "c": 11.717, "beta": 109.42}, "sites": [["La", "8f", 0.1816, 0.1264, 0.096], ["W", "4e", 0, 0.8819, 0.25], ["W", "8f", 0.1543, 0.3537, 0.5464], ["O", "8f", 0.0123, 0.0404, 0.8853], ["O", "8f", 0.0685, 0.3001, 0.9617], ["O", "8f", 0.1179, 0.2126, 0.4266], ["O", "8f", 0.1373, 0.4613, 0.4413], ["O", "8f", 0.1909, 0.2043, 0.7803], ["O", "8f", 0.219, 0.4223, 0.69]], "relaxed_in": "r²SCAN", "starting_structure": "a calculated one from the Materials Project"}, "ground_state": {"method": "r²SCAN", "program": "dft", "energy_above_hull_meV_per_atom": 0, "magnetic_order": "none"}, "notes_on_the_results": {"notes": ["Every transition is moved up by 1.07 eV, which makes the least direct gap 5.43 eV, as in HSE06. The band gap in HSE06 is 5.35 eV, and without phonons nothing is absorbed between the two.", "The transition across r²SCAN's least direct gap, at Γ, is forbidden or nearly so: its Kane energy 2|p|²/m is under 0.01 eV. The first transition at that point whose mean Kane energy is 1 eV or more lies 0.76 eV higher.", "Some polarisation reaches 1 per μm at 5.52 eV, and at 5.63 eV all of them do, a spread of 0.10 eV. The first polarisation lies nearly perpendicular to the ab plane and the last at 8° from a, 74° apart.", "Up to 12 eV, the mean ε₂, smoothed, has peaks of 5.4 at 7.0 eV and 5.0 at 10.6 eV."]}, "run_times": {"this_property": ["HSE06 single point with band energies (34 atoms, 12 k-points, bands at 1 k-point): 33 s on 16 vCPUs (AMD EPYC).", "r²SCAN single point with independent-particle optics, 2 runs (34 atoms, 45 k-points): 24 s (1 k-point for the optics, 139 empty bands) and 9.1 min (186 empty bands) on 16 vCPUs (AMD EPYC).", "Together these used 2.7 vCPU-hours."]}}